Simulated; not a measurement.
{"formula": "Nb4Cr5MnFe2", "space_group": "Amm2", "property": "Bader charges", "method": {"name": "r²SCAN, with Bader's analysis of the density", "program": "our DFT code", "known_error": "In our tests on over 100 crystals, our DFT code's and VASP's mean charges of an element differed by 0.01 e in the median, and by about 0.3 e at most, in perchlorates, where our DFT code's match a calculation with all the electrons."}, "notes": ["Sites are numbered by element in the order of the structure's list, and are given only where an element's atoms differ by 0.05 e or more.", "A Bader charge is not an oxidation state: in a salt it's usually smaller, and in an alloy it also counts how the atoms share the space.", "Our own script averages the atoms' charges, and gives any maximum of the density on a bond between two like atoms of a non-metal or metalloid to those atoms.", "Electrons between the atoms, as in an electride, count as an atom's unless the density has a maximum there.", "The remaining notes are on the crystal's structure and ground state.", "r²SCAN puts the magnetic metals Cr, Fe and Co too low in energy beside many of their compounds, so one that has been made can seem unstable, most of all where that element is among its competing phases.", "r²SCAN can give a metal moments that are too large, or that the real one lacks, and can choose the wrong order."], "caution": "The crystal's structure or ground state is in some doubt; see the notes after the results.", "structure": {"cell": {"a": 7.969, "b": 4.835, "c": 8.68}, "sites": [["Nb", "4c", 0.1879, 0, 0], ["Nb", "4c", 0.3102, 0, 0.3318], ["Cr", "2a", 0, 0, 0.4962], ["Cr", "4c", 0.2437, 0, 0.6655], ["Cr", "4e", 0.5, 0.2495, 0.0842], ["Mn", "2b", 0.5, 0, 0.8383], ["Fe", "4d", 0, 0.2457, 0.2513]], "relaxed_in": "r²SCAN", "starting_structure": "a calculated one, made by putting other elements into a structure from the Materials Project or the Crystallography Open Database and relaxing it with the learned potential PET-OMat"}, "values": {"mean_charges_e": {"Nb": 0.74, "Cr": -0.21, "Mn": -0.55, "Fe": -0.67}, "charges_of_unlike_sites_e": {"Cr1": -0.06, "Cr2": -0.22, "Cr3": -0.28}, "mean_basin_volumes_Å3": {"Nb": 15.3, "Cr": 13.0, "Mn": 13.8, "Fe": 13.7}}, "ground_state": {"method": "r²SCAN", "program": "our DFT code", "energy_above_hull_meV_per_atom": 140, "magnetic_order": "ferrimagnetic", "kind_of_order_is_decided_in_this_method": false}, "notes_on_the_results": {"notes": ["The remaining notes are on the crystal's structure and ground state.", "The magnetic order is undecided, since the lowest states are too close to rank with confidence.", "In its magnetic order, a distortion strains the crystal by up to 0.9%, which is averaged out in the structure that is given."]}, "run_times": {"this_property": ["Our DFT code, r²SCAN single point with Bader charges (12 atoms, 600 k-points, spin-polarised): 3.5 min on 16 vCPUs (AMD EPYC)."]}}